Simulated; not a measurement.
{"formula": "Li3MnSbO6", "space_group": "C2", "property": "orbital make-up of the electronic states", "method": {"name": "r²SCAN+U (U = 1.7 eV on Mn), with Löwdin's projections of the states", "program": "our DFT code", "known_error": "In our tests on eleven compounds of Cr to Ni, VASP's U, which acts on other orbitals than our DFT code's, gave the d states 1 to 9 points more of the valence edge, in one made the lowest empty state another band's, and moved the d states' centre up by up to 0.4 eV and the anion's p down by up to 0.6 in the five where those were compared, while another choice of orbitals often changes a share by 10 to 60% of itself."}, "notes": ["Our DFT code projects the states on free atoms' orbitals, made orthogonal by Löwdin's method, and our own script averages over energy, so counts and shares are approximate.", "A shell's centre is the mean energy of the middle 80% of its filled states, over all its element's atoms, and its marks are the means around their 10% and 90% points. Its count includes its share of the bonds, so a formally empty shell has one too.", "What a shell has below the lowest energy that is counted, as in the 2s bands of N, O and F, is left out, so its count can be short.", "Energies are from the valence-band top, and states are counted down to −12 eV, or −17 for Sb 5s. A shell may have gaps between its marks, so its centre is a mean and needn't be a level. Weight in a distant band can pull a mark far out, and the centre too.", "The U lowers the filled states of the shell that it acts on and raises the empty ones, so these figures depend on its size.", "The shares of the highest filled and the lowest empty state are means over any states that are degenerate with them. Those within 0.3 eV can differ, since a flatter band nearby can outweigh that state.", "The rest of the states lies in shells that aren't named, such as most elements' outer s, or in no orbital, as between the atoms. Most metals' empty p shells aren't projected on, so their neighbours' counts and shares take in part of that weight.", "These states are calculated without spin–orbit coupling, which would split Sb 5p.", "The remaining notes are on the crystal's structure and ground state.", "In our tests on oxides, the gap in r²SCAN with a U missed measured ones by 0.5 eV on average, and was about as often too wide as too narrow.", "r²SCAN+U can choose the wrong magnetic order, or give one to a crystal that really has none."], "caution": "The crystal's structure or ground state is in some doubt; see the notes after the results.", "values": {"filled_shells": {"Mn 3d": {"electrons_per_atom": 4.8, "centre_eV": -3.35, "lower_mark_eV": -5.2, "upper_mark_eV": -0.8}, "Sb 5s": {"electrons_per_atom": 0.7, "centre_eV": -7.39, "lower_mark_eV": -7.6, "upper_mark_eV": -5.3}, "Sb 5p": {"electrons_per_atom": 1.0, "centre_eV": -4.24, "lower_mark_eV": -5.2, "upper_mark_eV": -2.1}, "O 2p": {"electrons_per_atom": 5.1, "centre_eV": -2.06, "lower_mark_eV": -4.8, "upper_mark_eV": -0.4}}, "shares_within_0.3_eV_of_the_valence_band_top_percent": {"O 2p": 91, "Mn 3d": 7, "the rest": 2}, "shares_within_0.3_eV_of_the_conduction_band_bottom_percent": {"Mn 3d": 50, "O 2p": 41, "Sb 5p": 2, "the rest": 7}, "shares_of_the_highest_filled_state_percent": {"O 2p": 92, "Mn 3d": 6, "the rest": 1}, "shares_of_the_lowest_empty_state_percent": {"Mn 3d": 53, "O 2p": 37, "Sb 5p": 2, "the rest": 8}}, "structure": {"cell": {"a": 5.118, "b": 8.776, "c": 5.128, "beta": 107.35}, "sites": [["Li", "2a", 0, 0, 0], ["Li", "2a", 0, 0.3255, 0], ["Li", "2b", 0, 0.4609, 0.5], ["Mn", "2b", 0, 0.1287, 0.5], ["Sb", "2b", 0, 0.7904, 0.5], ["O", "4c", 0.2012, 0.961, 0.725], ["O", "4c", 0.2283, 0.2821, 0.7104], ["O", "4c", 0.2423, 0.1356, 0.2841]], "relaxed_in": "r²SCAN+U (U = 1.7 eV on Mn)", "starting_structure": "a calculated one from the Open Quantum Materials Database"}, "ground_state": {"method": "r²SCAN+U", "program": "our DFT code", "energy_above_hull_meV_per_atom": 48, "magnetic_order": "antiferromagnetic"}, "notes_on_the_results": {"notes": ["The remaining notes are on the crystal's structure and ground state.", "Another structure of this formula, one from OQMD in space group C2 too but with its atoms arranged differently, lies 8 meV per atom below the crystal."]}, "run_times": {"this_property": ["Our DFT code, r²SCAN+U single point with density of states (22 atoms, 75 k-points, 924-point k-mesh for the density of states, spin-polarised): 3.3 min on 16 vCPUs (Intel Xeon)."]}}